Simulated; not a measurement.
{"formula": "LaPtGeSi2", "space_group": "I4mm", "property": "electric field gradients and quadrupole couplings", "method": {"name": "r²SCAN", "program": "dft", "known_error": "These runs use's own PAW data, which differ from the ground state's."}, "notes": ["The gradients are for atoms at rest. Vzz is the tensor's principal value of largest size. A coupling is the size of eQVzz/h, for the isotope's tabulated quadrupole moment Q (Stone, IAEA, INDC(NDS)-0833, 2021).", "Spin–orbit coupling is left out, which can move the gradients at and beside Pt. In our tests it moved some heavy elements' by next to nothing, and Bi's in Bi₂Se₃ by over half.", "We haven't compared a gradient at Pt with measurement, so the known error doesn't cover it."], "caution": "Some of these results are doubtful; see the notes after them.", "structure": {"cell": {"a": 4.407, "c": 9.819}, "sites": [["La", "2a", 0, 0, 0], ["Pt", "2a", 0, 0, 0.3403], ["Ge", "2a", 0, 0, 0.5977], ["Si", "4b", 0, 0.5, 0.2392]], "relaxed_in": "r²SCAN", "starting_structure": "a calculated one from the Open Quantum Materials Database"}, "values": {"sites": {"La": {"Vzz_1e21_V_per_m2": 0.32, "asymmetry": 0.0, "isotope": "139La", "quadrupole_coupling_size_MHz": 1.62, "highest_NQR_line_MHz": 0.347}, "Pt": {"Vzz_1e21_V_per_m2": 1.18, "asymmetry": 0.0, "Vzz_axis": "along c (towards a neighbouring Ge)"}, "Ge": {"Vzz_1e21_V_per_m2": -3.85, "asymmetry": 0.0, "isotope": "73Ge", "quadrupole_coupling_size_MHz": 18.2, "highest_NQR_line_MHz": 3.04}, "Si": {"Vzz_1e21_V_per_m2": 4.66, "asymmetry": 0.03}}}, "ground_state": {"method": "r²SCAN", "program": "dft", "energy_above_hull_meV_per_atom": 42, "magnetic_order": "none"}, "notes_on_the_results": {"notes": ["At Pt, a coarser mesh of k-points changes the gradient by 11%.", "By Löwdin's projections in the DFT code, Pt's d orbitals hold 8.91 electrons, and dxy + dx²−y² − (dxz + dyz)/2 − dz² is −0.07, with z along the axis of Vzz. These counts move charge from anions to cations, so they compare only between sites with like neighbours, and to about 0.03 electron. A positive imbalance makes Vzz more positive, but uneven p orbitals, which aren't counted, often outweigh it.", "The gradient at Pt is what is left of large parts that cancel.", "At La, Ge and Si, a coarser mesh of k-points may change the gradient by up to a quarter, or by 0.04 × 10²¹ V/m² where it is small."]}, "run_times": {"this_property": ["r²SCAN single point with electric field gradients (5 atoms, 4,500 k-points): 65 s on 4 vCPUs (Intel Xeon).", "r²SCAN single point with electric field gradients on a coarser k-mesh as a check (5 atoms, 2,025 k-points): 13 s on 4 vCPUs (Intel Xeon).", "r²SCAN single point (5 atoms, 972 k-points): 16 s on 4 vCPUs (AMD EPYC).", "Together these used 6.3 vCPU-minutes."]}}